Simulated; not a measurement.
{"formula": "MnNi6Zn", "space_group": "P4/mmm", "property": "phonon-limited electrical resistivity", "method": {"name": "Harmonic phonons and their coupling to each spin's electrons by linear response in PBEsol, without spin–orbit coupling, and then the Boltzmann equation with the spins held in the ground state's order, whose result our own script scales to the converged plasma energies", "program": "dft", "known_error": "It leaves out magnons and disorder of the spins, and in our tests it gave 0.24 to 0.79 times the measured resistivities of seven magnets that are ordered at 300 K, and Fe's current a polarisation of 21%, against 77% measured in a film (arXiv:2412.20531)."}, "notes": ["The mesh of phonons stands for a supercell 12 Å wide.", "The resistivity that is given without an axis is the inverse of the conductivity's mean over directions, any mean free path is a mean too, and each plasma energy a root mean square.", "The current is shared between the spins by Ziman's formula, as if only phonons scattered, and no collision flipped a spin.", "Magnons and disorder of the spins are left out. They add to the resistivity and mix the two spins' currents, the more so the nearer the ordering temperature is, which isn't calculated here.", "A magnet's phonons are interpolated plainly, with no correction from the mesh for the Fermi surface, which can put λ a fifth or more off.", "These numbers are for spins that are held in order, which can itself make directions differ. If the real crystal orders only below 300 K, or not at all, then at 300 K its current isn't polarised, and any disordered moments may scatter more than the phonons do.", "It's in PBEsol since we don't run r²SCAN's linear response on magnets.", "The remaining notes are on the crystal's structure and ground state.", "r²SCAN can give a metal moments that are too large, or that the real one lacks, and can choose the wrong order."], "caution": "Some of these results are doubtful; see the notes after them.", "values": {"resistivity_300K_microohm_cm": 6.7, "resistivity_by_axis_300K_microohm_cm": {"a": 6.8, "c": 6.5}, "current_weighted_mean_free_path_300K_nm": 20, "currents_spin_polarisation_towards_the_majority_percent": 55, "largest_size_of_that_polarisation_along_any_direction_percent": 57, "carriers_by_spin": {"majority": {"plasma_energy_eV": 3.5, "states_at_fermi_level_per_eV_per_atom": 0.28, "electron_phonon_coupling_lambda": 0.089, "transport_electron_phonon_coupling": 0.091}, "minority": {"plasma_energy_eV": 3.0, "states_at_fermi_level_per_eV_per_atom": 0.51, "electron_phonon_coupling_lambda": 0.21, "transport_electron_phonon_coupling": 0.23}}}, "structure": {"cell": {"a": 5.014, "c": 3.519}, "sites": [["Mn", "1a", 0, 0, 0], ["Ni", "2f", 0, 0.5, 0], ["Ni", "4k", 0.2507, 0.2507, 0.5], ["Zn", "1c", 0.5, 0.5, 0]], "relaxed_in": "r²SCAN", "starting_structure": "a calculated one from the Alexandria database"}, "ground_state": {"method": "r²SCAN", "program": "dft", "energy_above_hull_meV_per_atom": 14, "magnetic_order": "ferromagnetic"}, "notes_on_the_results": {"notes": ["The values aren't for the structure given, but for the one to which it relaxes again in PBEsol, where its volume is 2.4% smaller. The moments within its atoms' spheres are 23% below the ground state's, and its net moment is 5.35 μB per formula unit, against the ground state's 6.66.", "Any mean free path isn't scaled to the converged plasma energies, and its convergence wasn't checked. With an eighth of the points on the mesh for the Fermi surface, the resistivity differs by up to 7%. For any spin that carries much of the current, the full mesh's density of states is within 3% of the converged one. The phonons' own mesh wasn't refined."]}, "run_times": {"this_property": ["PBEsol single point, 2 runs (8 atoms, spin-polarised): 10 s (175 k-points) and 28 s (980 k-points) on 4 vCPUs (Intel Xeon).", "PBEsol relaxation (8 atoms, 432 k-points, spin-polarised, 6 steps): 30 s on 4 vCPUs (Intel Xeon).", "PBEsol DFPT electron–phonon coupling with its ground state and Boltzmann resistivity (8 atoms, 432 k-points, 16-point q-mesh, 5,488-point fine k- and q-mesh, spin-polarised): 41 min on 60 vCPUs (Intel Xeon).", "Together these used 41 vCPU-hours."]}}